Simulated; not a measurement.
{"formula": "Ag3Mg(AsO4)2", "space_group": "P1", "property": "refractive index and optical absorption", "method": {"name": "r²SCAN by independent particles, moved to HSE06's gap, without excitons, local fields, phonons or spin–orbit coupling", "program": "dft", "known_error": "We have no test on magnets, and in our tests on 54 other crystals with direct gaps over 1.2 eV, it missed the refractive index measured below the gap by 3% on average."}, "notes": ["The onsets share the error of HSE06's gap. We have no test on such magnets, and in our tests on 44 magnetic insulators of 3d metals HSE06 missed the measured gap by 0.7 eV on average.", "Coordinates of k are in the reciprocal axes of the conventional cell.", "The remaining notes are on the crystal's structure and ground state.", "r²SCAN can choose the wrong magnetic order, or give one to a crystal that really has none."], "caution": "Some of these results are doubtful; see the notes after them.", "values": {"refractive_index_at_long_wavelengths": 2.16, "electronic_permittivity": 4.65, "refractive_index_at_589_nm": 1.63, "refractive_index_at_589_nm_by_polarisation": {"at 36° from c": 1.26, "at 31° from b": 1.62, "at 20° from a": 1.97}, "birefringence_at_long_wavelengths": 0.227, "birefringence_at_589_nm": 0.711, "abbe_number": null, "onset_of_direct_absorption_at_1_per_μm_eV": 1.32, "onset_above_band_gap_eV": 0.02, "onset_of_direct_absorption_at_10_per_μm_eV": 1.48, "direct_absorption_at_589_nm_per_μm": 6.9, "efficiency_of_an_ideal_solar_cell_0.5_μm_thick_by_direct_absorption_percent": 32.6}, "structure": {"cell": {"a": 5.633, "b": 5.649, "c": 6.537, "alpha": 88.43, "beta": 86.71, "gamma": 90.24}, "sites": [["Ag", "1a", 0, 0, 0], ["Ag", "1a", 0.2817, 0.2473, 0.544], ["Ag", "1a", 0.5424, 0.745, 0.81], ["Mg", "1a", 0.4688, 0.728, 0.317], ["As", "1a", -0.0038, 0.7974, 0.505], ["As", "1a", 0.5211, 0.2515, 0.0442], ["O", "1a", 0.147, 0.93, 0.292], ["O", "1a", 0.2422, 0.6538, 0.5843], ["O", "1a", 0.3397, 0.1239, 0.8721], ["O", "1a", 0.364, 0.4156, 0.2152], ["O", "1a", 0.639, 1.0033, 0.1591], ["O", "1a", 0.7337, 0.4165, 0.9244], ["O", "1a", 0.7664, 0.6322, 0.4446], ["O", "1a", 0.9035, 1.0019, 0.6764]], "relaxed_in": "r²SCAN", "starting_structure": "a calculated one from the Materials Project"}, "ground_state": {"method": "r²SCAN", "program": "dft", "energy_above_hull_meV_per_atom": 112, "magnetic_order": "ferromagnetic", "kind_of_order_is_decided_in_this_method": false}, "notes_on_the_results": {"notes": ["Every transition is moved up by 0.97 eV, which makes the least direct gap 1.32 eV, as in HSE06. That is also its band gap, to within 0.02 eV.", "The transition across r²SCAN's least direct gap, at a point near k = (0.49, 0.45, −0.11), is weak: its Kane energy 2|p|²/m is 0.05 eV, as a mean over polarisations. No transition at that point up to 3.0 eV higher has a mean Kane energy of 1 eV.", "The polarisations' onsets lie close together: their spread, from where one reaches 1 per μm to where all do, is 0.04 eV.", "Up to 8 eV, the mean ε₂, smoothed by 0.1 eV, has peaks of 4.1 at 1.7 eV, 1.6 at 2.7 eV and 1.1 at 3.3 eV.", "Light of 589 nm lies above the direct gap, so the index there is the real part of a complex one, which we haven't tested and which can change fast with the wavelength. The mean index rises by 0.8964 from 656 to 486 nm, for an Abbe number of 0.7, which doesn't count, since the crystal absorbs at or near those wavelengths.", "Sunlight (AM1.5G) offers 35.8 mA/cm² above the band gap of 1.30 eV, of which a film 500 nm thick on a mirror, with no reflection at its front, absorbs 35.2. With only the radiative loss of a perfect absorber with that gap, a film's efficiency would be 32.6%. That is as uncertain as the absorption near the edge.", "The shift exceeds the gap that it corrects, so the strength of the absorption near the edge is uncertain. Where that absorption is strong, the index is uncertain too, even at long wavelengths. In a magnet one shift for all transitions is crude, and those within an ion's own shell, which colour many such crystals, are missing. Local fields, which are strong in a molecule or a molecular ion, would lower the index most along its bonds, and can halve the birefringence.", "The remaining notes are on the crystal's structure and ground state.", "The crystal's relaxation moved far from the starting structure.", "Learned potentials relaxed some other structures of this formula and put them higher, and DFT didn't calculate them, so one may still be lower.", "The magnetic order is undecided, since the lowest states are too close to rank with confidence.", "The gap depends on the order: in r²SCAN and on the same k-points, another state, with opposed spins and no net moment, has a gap that is 0.08 eV wider.", "Without a U, the gap in r²SCAN of a compound with moments on an open d shell can be several times too narrow."]}, "run_times": {"this_property": ["HSE06 single point with band energies (14 atoms, 36 k-points, bands at 9 k-points, spin-polarised): 66 s on 16 vCPUs (AMD EPYC).", "r²SCAN single point with independent-particle optics (14 atoms, 192 k-points, 48-point k-mesh for the optics, 117 bands, k·p interpolation between the k-points, spin-polarised): 56 s on 16 vCPUs (AMD EPYC).", "r²SCAN single point with independent-particle optics (14 atoms, 192 k-points, 1 k-point for the optics, 17 empty bands, spin-polarised): 79 s on 16 vCPUs (AMD EPYC).", "Together these used 54 vCPU-minutes."]}}